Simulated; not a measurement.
{"step": "SiCl2F* → SiClF* + Cl*", "face": "CoSi(100)", "about": "Part of a network of reactions for the thermal atomic layer deposition of CoSi on itself. The slab was cut from the crystal at rev-vdW-DF2's lattice (a = 4.419 Å), and is 7.5 Å thick, with its lowest 50% of atoms held and Co and Si outermost. In rev-vdW-DF2 it had the lowest surface energy, by only 1 to 3%, of 29 endings of 6 low-index faces that aren't polar, each in its smallest cell, at chemical potentials midway between those of the film's equilibria with its two neighbouring solids. In rev-vdW-DF2's tests of this slab with Cl, CO and an adatom, a finer k-mesh than the energies' moved an energy of adsorption by up to 0.008 eV (0.5%), a wider cell (where the site was the same) by 0.005 eV (0.3%), and more held layers by 0.01 eV (0.7%), where the percentages are of those energies' mean size. The clean slab has no moment in rev-vdW-DF2, but r²SCAN+rVV10 has a magnetic state that is 20 meV an atom lower, which isn't used.", "method": "Plane-wave PAW DFT in our DFT code. rev-vdW-DF2 made the structures and vibrations, from starts that learned potentials proposed, and r²SCAN+rVV10, optB88-vdW and RPBE are single points on those structures. optB88-vdW is close kin to rev-vdW-DF2, so their agreement shows little, and RPBE has no dispersion, so it binds large fragments too weakly. A star marks what is adsorbed. Each fragment is alone in its cell on a clean face, where a film that grows is crowded and rough. Energies are electronic, with no zero-point energy unless they say so. The slab is Co48Si48, with its lowest 48 atoms held, in a cell of 1.17 nm² by 25 Å, with a dipole correction. Its k-mesh is 2×2 shifted for structures and 3×3 for energies, which are extrapolated from a Gaussian smearing of 0.2 eV. Each energy had a search for lower electronic states. rev-vdW-DF2's also tested for a magnet, and the other methods have spin only where it found one. Wavenumbers are with the slab held still, so by the reduced mass the stretch of a bond to one of its atoms is too low, by up to about half where that atom is much the lighter. Reactants and products are each at their lowest found, and apart, from runs that aren't among those timed here. Atoms count as bonded within 1.22 times the sum of their covalent radii plus 0.1 Å, and hollows of different stacking aren't told apart.", "search": "The learned potential PET-MAD began 18 scans and 40 guesses with the bonds half made, and refined the lowest, which it also tried at 24 other places. Another learned potential climbed from 32 copies of the lowest tops. DFT tried 4 of the lowest paths, and a lower one may exist. Moves between sites and conformers are taken to be faster than the step. One calculator jumped between all these structures, which is the likely cause of any warning on its trajectory's energy.", "known_errors": ["Against 15 barriers of small molecules on Ru, Rh, Ir and NiAl, derived from measurements (three are those of functionals that match molecular beams, one of them RPBE), the mean absolute error was 0.41 eV (46% of the mean size) in rev-vdW-DF2, 0.50 (55%) in r²SCAN+rVV10, 0.35 (39%) in optB88-vdW and 0.16 (18%) in RPBE. On average rev-vdW-DF2 put the 7 from the gas 0.56 eV (77%) too low, the 5 splittings on the surface 0.29 eV (31%) too low and the 3 recombinations 0.28 eV (22%) too high. In rev-vdW-DF2, 29 differences between them of over 0.2 eV (0.87 on average) were 58% off, and 86% had the right sign. So rev-vdW-DF2 missed our pass mark (0.2 eV and 25%, with differences under 50% off and 85% right in sign). RPBE met it. Trends between faces are barely tested. No measured case had a halogen, a precursor or a large ligand, or was on Mo or a silicide.", "A random 162 steps were searched again on PET-MAD alone, about three times as hard and from another seed. In rev-vdW-DF2 its top was over 0.1 eV lower (about 14% of a typical barrier) in 24, and that much higher in 11. Only 10 of the lower ones were converged saddles that lead to the products, and those were at most 0.5 eV lower.", "As a test of the program alone, VASP made r²SCAN+rVV10 single points on the same structures for 1099 steps of smaller fragments without spin. Its barriers differed from our DFT code's by a mean 0.004 eV (0.6% of their mean size), and by at most 0.03."], "outcome": "The top is a saddle that was converged on DFT's forces, with a negative curvature along its mode. DFT relaxations from its two sides gave the structures before and after it. Those could stop at 0.05 eV/Å, so either may be a shelf and no true minimum.", "top_above_the_reactants_eV": {"rev-vdW-DF2": 0.15, "r²SCAN+rVV10": 0.13, "optB88-vdW": 0.16, "RPBE": 0.11, "range": "0.05 eV, 36% of their mean size (0.03 eV without RPBE)"}, "reaction_energy_eV": {"rev-vdW-DF2": 0.16, "r²SCAN+rVV10": 0.04, "optB88-vdW": 0.29, "RPBE": 0.3, "range": "0.26 eV, 132% of their mean size (0.25 eV without RPBE)", "signs": "agree"}, "rates": {"about": "By transition-state theory, at kT/h over the highest in free energy of the top and the two sides, with no tunnelling, diffusion or count of equivalent paths. Where two fragments meet, a constant is per site, and is to be multiplied by both coverages. The adsorbate's atoms vibrate harmonically on a rigid slab, with imaginary modes and those under 50 cm⁻¹ raised to that, which understates the entropy of what is loosely bound.", "°C": [200, 300, 400], "forward": {"rev-vdW-DF2_zero_point_change_to_the_top_eV": -0.01, "rev-vdW-DF2_prefactor_over_the_top_at_300_°C_per_s": "7.1e+12", "log10_rate_constant_per_s": {"rev-vdW-DF2": [11.3, 11.6, 11.8], "r²SCAN+rVV10": [11.6, 11.8, 12.0], "optB88-vdW": [9.9, 10.6, 11.0], "RPBE": [9.8, 10.5, 10.9], "range": [1.8, 1.3, 1.1], "range_without_RPBE": [1.7, 1.2, 1.0]}}, "backward": {"rev-vdW-DF2_zero_point_change_to_the_top_eV": 0.0, "rev-vdW-DF2_prefactor_over_the_top_at_300_°C_per_s": "8.1e+12", "log10_rate_constant_per_s": {"rev-vdW-DF2": [13.0, 13.0, 13.0], "r²SCAN+rVV10": [11.9, 12.1, 12.2], "optB88-vdW": [13.0, 13.1, 13.1], "RPBE": [13.0, 13.1, 13.1], "range": [1.1, 1.0, 0.9], "range_without_RPBE": [1.1, 1.0, 0.9]}}}, "in_rev-vdW-DF2": {"apart": {"SiCl2F*": "Si to 1 Co; Cl to 1 Co", "Cl*": "Cl to 1 Co and 1 Si", "SiClF*": "Si to 2 Co and 1 Si; Cl to 1 Co"}, "along_the_path": {"before": {"eV_against_the_top_on_the_structures_mesh": -0.08, "parting_Si2–Cl3_Å": 2.23, "bonded": "Si to 1 Co; Cl to 1 Si"}, "top": {"eV_against_the_top_on_the_structures_mesh": 0.0, "parting_Si2–Cl3_Å": 2.68, "bonded": "Si to 1 Co and 1 Si; Cl to 1 Si"}, "after": {"eV_against_the_top_on_the_structures_mesh": -0.07, "parting_Si2–Cl3_Å": 3.29, "bonded": "Si to 1 Co; Cl to 1 Co and 1 Si"}}, "at_the_top": {"bonds_to_the_slab_Å": {"Si2–Co(s)": [2.13], "Si2–Si(s)": [2.93], "Cl3–Si(s)": [2.28]}, "own_bonds_Å": {"F1–Si2": 1.61, "Si2–Cl3": 2.68, "Si2–Cl4": 2.07}, "bader_charge_e": -0.38, "bader_charges_e": {"F1": -0.85, "Si2": 1.86, "Cl3": -0.66, "Cl4": -0.73}, "work_function_eV": {"clean": 4.79, "with_it": 5.18}, "d_band_centre_of_the_bonded_atoms_when_clean_eV": -1.05, "largest_move_of_a_slab_atom_Å": 0.09, "wavenumbers_cm-1": "82i 23 53 68 103 141 184 200 252 302 541 842", "structure_Å": "F1 0.00 0.00 3.05; Si2 -0.72 -1.08 2.10; Cl3 -3.05 0.23 2.20; Cl4 -1.37 -2.53 3.43; Si(s) -2.60 -0.27 0.01; Co(s) -0.48 -1.27 0.00"}}, "notes": ["In optB88-vdW, RPBE the top lies below the reactants or the products, so the barrier is only the rise to the higher of those."], "run_times": ["a search for a fragment's poses with the learned potential PET-MAD (100 atoms): 515 s on 16 vCPUs (AMD EPYC).", "a search for a step's saddles with the learned potential PET-MAD (100 atoms): 806 s on 16 vCPUs (AMD EPYC).", "rev-vdW-DF2 search for a saddle and its ends in our DFT code, with the learned potential PET-MAD choosing the steps, 2 runs (100 atoms): 299 to 609 s each on 16 vCPUs (AMD EPYC).", "rev-vdW-DF2 relaxation of a slab in our DFT code (96 atoms): 26 s on 16 vCPUs (AMD EPYC).", "rev-vdW-DF2 single point on a slab in our DFT code, with a search for lower electronic states, 3 runs (96 to 100 atoms): 18 to 580 s each on 16 vCPUs (AMD EPYC).", "r²SCAN+rVV10 single point on a slab in our DFT code, with a search for lower electronic states, 2 runs (96 to 100 atoms): 173 to 232 s each on 16 vCPUs (AMD EPYC, Intel Xeon).", "optB88-vdW single point on a slab in our DFT code, with a search for lower electronic states, 2 runs (96 to 100 atoms): 42 to 75 s each on 16 vCPUs (AMD EPYC, Intel Xeon).", "RPBE single point on a slab in our DFT code, with a search for lower electronic states, 2 runs (96 to 100 atoms): 36 to 51 s each on 16 vCPUs (AMD EPYC).", "searches for saddles and their ends with a learned potential, and not DFT (100 atoms): 10 s on one shared H100.", "rev-vdW-DF2 force constants of an adsorbate by finite differences in our DFT code (100 atoms): 681 s on 16 vCPUs (Intel Xeon)."]}